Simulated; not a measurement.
{"formula": "Sr4NiAu", "space_group": "C2/c", "property": "relaxed structure and formation energy", "method": {"name": "r²SCAN", "program": "dft", "known_error": "On alloys and other crystals with few anions or none in our tests, it missed measured formation enthalpies by 0.05 eV per atom and volumes by 1.5% on average. Its competing phases and elements may have used any of our builds. Put on one zero, their energies agreed within 0.13 meV per atom in nine of ten, but about one magnetic run in fifty ended in another state."}, "notes": ["A learned potential took the relaxation's first steps, and DFT finished it. No distortion of lower symmetry was looked for, except any that an order of spins or orbitals brings, so the crystal may be unstable against one.", "The values with spin–orbit coupling rest on a further run, with no atom moved. All the others leave it out.", "The hull is built from a list of measured and predicted phases of these elements, in the same method. Most of those were relaxed by a learned potential and then loosely by DFT, which in a few left the potential's cell as it was.", "In our tests the cohesive energies of 22 transition metals missed by 0.4 eV per atom on average, and a compound carries its elements' errors in proportion.", "The states at the Fermi level are averaged over about 0.1 eV.", "A label such as Sr1 counts that element's sites, in the structure's order.", "The formation energy is relative to fcc Sr (ferromagnetic in r²SCAN, unlike the real metal; the moments lower that metal by about 8 meV per Sr atom), ferromagnetic fcc Ni and fcc Au.", "Our list of phases has no other structure of this formula, so none was compared."], "structure": {"cell": {"a": 10.049, "b": 14.624, "c": 7.267, "beta": 127.62}, "sites": [["Sr", "8f", 0.1428, 0.1784, 0.1078], ["Sr", "8f", 0.1891, 0.438, 0.2397], ["Ni", "4e", 0, 0.6316, 0.25], ["Au", "4e", 0, 0.0045, 0.25]], "relaxed_in": "r²SCAN", "before_relaxation": {"source": "a calculated one from the Alexandria database", "space_group": "C2/c", "cell": {"a": 10.092, "b": 14.643, "c": 7.319, "beta": 127.61}, "sites": [["Sr", "8f", 0.1419, 0.1791, 0.1059], ["Sr", "8f", 0.1888, 0.4383, 0.2413], ["Ni", "4e", 0, 0.6321, 0.25], ["Au", "4e", 0, 0.004, 0.25]]}}, "values": {"formation_energy_eV_per_atom": -0.2, "energy_above_hull_meV_per_atom": 113, "cohesive_energy_eV_per_atom": 2.74, "band_gap_eV": 0.0, "states_at_fermi_level_per_eV_per_atom": 0.62, "unenhanced_sommerfeld_coefficient_mJ_per_K2_per_mol_of_atoms": 1.46, "density_g_per_cm3": 4.76, "volume_Å3_per_atom": 35.24, "magnetic_order": "none", "formation_energy_with_spin_orbit_eV_per_atom": -0.201, "band_gap_with_spin_orbit_eV": 0.0, "states_at_fermi_level_with_spin_orbit_per_eV_per_atom": 0.64, "dimensions_of_bonding": 3, "is_polar": false, "nearest_neighbours_Å": {"Sr–Ni": 3.01, "Sr–Au": 3.17}, "neighbours": {"Sr1": "2 Ni at 3.15 and 3.46 Å, 2 Au at 3.38 Å and 4 Sr at 3.76 to 3.99 Å", "Sr2": "2 Ni at 3.01 and 3.44 Å, 2 Au at 3.17 and 3.23 Å and 8 Sr at 3.70 to 4.16 Å", "Ni": "8 Sr at 3.01 to 3.46 Å", "Au": "8 Sr (2 at 3.17, 2 at 3.23 and 4 at 3.38 Å)"}, "shortest_distances_of_other_pairs_Å": {"Au–Au": 3.64}, "lowest_mixture_of_other_formulas": [{"formula": "Sr5Au2", "space_group": "C2/c", "share_of_atoms": 0.583, "formation_energy_eV_per_atom": -0.513, "structure_is_by_analogy": true}, {"formula": "Sr2Ni3", "space_group": "P-3m1", "share_of_atoms": 0.278, "formation_energy_eV_per_atom": -0.048, "structure_is_from": "OQMD"}, {"formula": "Sr", "share_of_atoms": 0.139}], "energy_above_that_mixture_meV_per_atom": 113}, "notes_on_the_results": {"notes": ["No lower state came from starting with parallel or opposed spins."]}, "run_times": {"relaxation_and_ground_state": ["The learned potential PET-OMat, first guess at the structure, which DFT may not use (12 atoms): 8 s on 4 vCPUs (AMD EPYC).", "r²SCAN single point, 2 runs (12 atoms): 41 s (90 k-points, light settings) and 99 s (24 k-points, spin-polarised) on 4 vCPUs (Intel Xeon).", "r²SCAN single point, 9 runs (12 atoms, 90 k-points, spin-polarised, light settings): 21 to 74 s each on 16 vCPUs (Intel Xeon), summing to 7.2 min.", "r²SCAN relaxation, 4 runs (12 atoms): from 21 s (90 k-points, 2 steps) to 89 s (90 k-points, spin-polarised, 5 steps) on 16 vCPUs (Intel Xeon), summing to 3.4 min.", "r²SCAN single point with band energies (12 atoms, 120 k-points, bands at 171 k-points): 51 s on 16 vCPUs (Intel Xeon).", "r²SCAN single point with density of states (12 atoms, 48 k-points, 384-point k-mesh for the density of states): 18 s on 16 vCPUs (Intel Xeon).", "r²SCAN+SOC single point with density of states (12 atoms, 48 k-points, 384-point k-mesh for the density of states): 82 s on 16 vCPUs (Intel Xeon).", "Together these used 3.6 vCPU-hours."]}}